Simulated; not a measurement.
{"formula": "Au2Se", "space_group": "P4/nmm", "property": "Bader charges", "method": {"name": "r²SCAN+rVV10, with Bader's analysis of the density", "program": "our DFT code", "known_error": "In our tests on over 100 crystals, our DFT code's and VASP's mean charges of an element differed by 0.01 e in the median, and by about 0.3 e at most, in perchlorates, where our DFT code's match a calculation with all the electrons."}, "notes": ["A Bader charge is not an oxidation state: in a salt it's usually smaller, and in an alloy it also counts how the atoms share the space.", "Our own script averages the atoms' charges, and gives any maximum of the density on a bond between two like atoms of a non-metal or metalloid to those atoms.", "Electrons between the atoms, as in an electride, count as an atom's unless the density has a maximum there.", "The values leave out spin–orbit coupling."], "caution": "The crystal's structure or ground state is in some doubt; see the notes after the results.", "structure": {"origin_choice": 2, "cell": {"a": 5.706, "c": 4.421}, "sites": [["Au", "4d", 0, 0, 0], ["Se", "2c", 0.25, 0.25, 0.343]], "relaxed_in": "r²SCAN+rVV10", "starting_structure": "a calculated one from the Open Quantum Materials Database"}, "values": {"mean_charges_e": {"Au": 0.05, "Se": -0.11}, "mean_basin_volumes_Å3": {"Au": 23.8, "Se": 24.3}}, "ground_state": {"method": "r²SCAN+rVV10", "program": "our DFT code", "energy_above_hull_meV_per_atom": 106, "magnetic_order": "none"}, "notes_on_the_results": {"notes": ["The remaining notes are on the crystal's structure and ground state.", "The crystal's relaxation began in space group P2_1/m with 6 atoms in the primitive cell, and ended within 0.03 Å of the higher symmetry of space group P4/nmm.", "The ground state's bands, in r²SCAN+rVV10, touch or overlap only slightly, and that functional can close a real gap."]}, "run_times": {"this_property": ["Our DFT code, r²SCAN+rVV10 single point with Bader charges (6 atoms, 576 k-points): 16 s on 16 vCPUs (AMD EPYC)."]}}